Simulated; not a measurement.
{"solid": "Pd3Si", "about": "A crystal that was calculated as a possible film or rival in conductors' atomic layer deposition. It may be unstable, or no solid at these temperatures. It was relaxed from a database's structure, with no shaking. No other forms were searched, so this needn't be the lowest or the usual one.", "method": "Plane-wave PAW DFT, with no Hubbard U or spin–orbit coupling. rev-vdW-DF2 made the structures, and the other functionals are single points on those. Each energy had a search for lower electronic states, and is extrapolated to no smearing. optB88-vdW is close kin to rev-vdW-DF2, so their agreement shows little, and RPBE has no dispersion, which leaves layered and molecular crystals strained or unbound. Every functional's thermal terms come from rev-vdW-DF2's harmonic phonons (by phonopy), at a fixed volume, with no electronic, magnetic or configurational entropy. Melting, sublimation and other changes of phase are ignored.", "lab_check": "Against 26 measured enthalpies of formation of silicides and aluminides, the mean absolute error was 0.032 eV an atom (5.9% of the mean size) in rev-vdW-DF2, 0.046 (8.6%) in r²SCAN+rVV10, 0.049 (9.1%) in optB88-vdW and 0.026 (4.8%) in RPBE. In rev-vdW-DF2, 226 differences between them of over 0.1 eV an atom (0.29 on average) were 15% off, and 100% had the right sign. So rev-vdW-DF2 met our pass mark (0.07 eV an atom and 15%, with differences under 50% off and 85% right in sign). Other solids weren't checked.", "formation_in_eV_an_atom": {"from": "solid Pd and solid Si", "static_energy": {"rev-vdW-DF2": -0.585, "r²SCAN+rVV10": -0.609, "optB88-vdW": -0.545, "RPBE": -0.593}, "agreement_on_that": "The methods agree on the sign, and range over 0.06 eV an atom, or 11% of their mean.", "enthalpy_at_298_K": {"rev-vdW-DF2": -0.586, "r²SCAN+rVV10": -0.61, "optB88-vdW": -0.546, "RPBE": -0.594}, "free_energy_at_200_°C": {"rev-vdW-DF2": -0.593, "r²SCAN+rVV10": -0.617, "optB88-vdW": -0.553, "RPBE": -0.601}, "free_energy_at_300_°C": {"rev-vdW-DF2": -0.595, "r²SCAN+rVV10": -0.619, "optB88-vdW": -0.554, "RPBE": -0.603}, "free_energy_at_400_°C": {"rev-vdW-DF2": -0.597, "r²SCAN+rVV10": -0.62, "optB88-vdW": -0.556, "RPBE": -0.604}}, "in_rev-vdW-DF2": {"space_group": "Pnma (62)", "volume_in_Å³_an_atom": 14.61, "shortest_distances_in_Å": {"Pd–Pd": 2.795, "Pd–Si": 2.366}, "structure": {"cell": {"a_Å": 5.78, "b_Å": 7.6, "c_Å": 5.32, "alpha": 90.0, "beta": 90.0, "gamma": 90.0}, "fractional_positions": "Si 0.1021 0.7500 0.5285; Si 0.3979 0.2500 0.0285; Si 0.6021 0.7500 0.9715; Si 0.8979 0.2500 0.4715; Pd 0.8191 0.9492 0.6795; Pd 0.6809 0.0508 0.1795; Pd 0.3191 0.5508 0.8205; Pd 0.1809 0.4492 0.3205; Pd 0.0048 0.2500 0.9045; Pd 0.4952 0.7500 0.4045; Pd 0.5048 0.2500 0.5955; Pd 0.9952 0.7500 0.0955; Pd 0.8191 0.5508 0.6795; Pd 0.6809 0.4492 0.1795; Pd 0.3191 0.9492 0.8205; Pd 0.1809 0.0508 0.3205"}, "phonons": {"atoms_in_the_supercell": 64, "highest_in_cm⁻¹_with_no_LO–TO_splitting": 381, "zero_point_energy_in_eV_an_atom": 0.033, "entropy_at_298_K_in_J/K_a_mole_of_formula_units": 133.8}}, "doubts": ["All four functionals make solid Pd a weak ferromagnet, which the real metal isn't. The energies of formation count from that state."], "run_times": ["rev-vdW-DF2 relaxation of a crystal (16 atoms): 64 s on 16 vCPUs (Intel Xeon).", "rev-vdW-DF2 single point, with a search for lower electronic states (16 atoms): 51 s on 16 vCPUs (Intel Xeon).", "r²SCAN+rVV10 single point, with a search for lower electronic states (16 atoms): 45 s on 16 vCPUs (AMD EPYC).", "optB88-vdW single point, with a search for lower electronic states (16 atoms): 30 s on 16 vCPUs (AMD EPYC).", "RPBE single point, with a search for lower electronic states (16 atoms): 21 s on 16 vCPUs (AMD EPYC).", "rev-vdW-DF2 forces for phonopy's finite displacements, in the DFT code (64 atoms): 581 s on 16 vCPUs (Intel Xeon)."]}